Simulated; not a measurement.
{"formula": "BaSrMgAsP", "space_group": "Cmc2_1", "property": "spin–orbit splittings at the band edges", "method": {"name": "r²SCAN with spin–orbit coupling", "program": "dft", "known_error": "In our tests on 11 semiconductors with no atom heavier than tellurium, r²SCAN's split-off energies were typically 5% under the measured ones (in Carrier and Wei, arXiv:cond-mat/0403409), while its gaps are usually too narrow, and its spin splittings have had only one test against measurement (Sakano et al., arXiv:1205.3005)."}, "notes": ["The bands, and so the gap, were made self-consistent with spin–orbit coupling, with no atom moved.", "Coordinates of k are in the reciprocal axes of the conventional cell.", "The remaining notes are on the crystal's structure and ground state.", "The gap in r²SCAN+rVV10 is typically 20 to 30% too narrow, by our tests."], "values": {"r²SCAN_gap_without_the_coupling_eV": 1.53, "r²SCAN_gap_with_the_coupling_eV": 1.51, "valence_top_at": "Γ", "conduction_bottom_at": "zone-boundary point k = (0, 1, 0)", "valence_spin_splitting_meV": 0, "valence_spin_splitting_coefficient_α_eV_Å": 0.09, "conduction_spin_splitting_meV": 0, "conduction_spin_splitting_coefficient_α_eV_Å": "under 0.05"}, "structure": {"cell": {"a": 4.418, "b": 16.232, "c": 8.15}, "sites": [["Ba", "4a", 0, 0.0512, 0], ["Sr", "4a", 0, 0.1989, 0.3358], ["Mg", "4a", 0, 0.4055, 0.1371], ["As", "4a", 0, 0.1793, 0.705], ["P", "4a", 0, 0.446, 0.8109]], "relaxed_in": "r²SCAN+rVV10", "starting_structure": "a calculated one from the Open Quantum Materials Database"}, "ground_state": {"method": "r²SCAN+rVV10", "program": "dft", "energy_above_hull_meV_per_atom": 57, "magnetic_order": "none"}, "notes_on_the_results": {"notes": ["Without the coupling, the valence edge at Γ has three levels within 217 meV. With it, the second pair of levels there lies 88 meV lower than the first, and the third 245 meV lower. The closest fit to one threefold level has a split-off energy of 95 meV. That doesn't count as a value, since unrelated levels can fit an energy so far under their spread by chance.", "Without the coupling, the conduction edge isn't a threefold level that lies clear of the other bands, so it gets no split-off energy.", "Spins at the valence edge: the band's two branches lie within 1 meV of each other. Near Γ they part by 2αk, with a linear coefficient α of 0.09 eV Å along [1 0 0] and next to nothing across it. The spins keep mostly to one axis, along [0 1 0]. Their component along it makes up 96% of their squared length, with each direction of k weighted by its splitting squared. Rashba's pattern makes up 69% of the spins' squared length, with the same weights.", "Spins at the conduction edge: the band's two branches lie within 1 meV of each other. Near the zone-boundary point k = (0, 1, 0) they have no splitting that is linear in k, or one with a coefficient under 0.05 eV Å. The fit gives about 0.039, which is too small to be resolved here."]}, "run_times": {"this_property": ["r²SCAN single point, 2 runs (10 atoms): 9 s (45 k-points) and 19 s (144 k-points) on 4 vCPUs (AMD EPYC).", "r²SCAN single point with band energies, 2 runs (10 atoms, 45 k-points): 10 s (bands at 8 k-points) and 20 s (bands at 45 k-points) on 4 vCPUs (AMD EPYC).", "r²SCAN+SOC single point with band energies (10 atoms, 45 k-points, with a search for the band edges over many further k-points): 31 s on 16 vCPUs (AMD EPYC).", "Together these used 12 vCPU-minutes."]}}